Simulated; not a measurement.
{"step": "Hf–O + H₂ → Hf–H + H–O", "site": "one of the stack's own Hf–O bonds", "place": "1.1 Å into the amorphous SiO₂ from interface 2, the first interface of SiO₂ with HfO₂", "stack": "HfO₂/nitrided SiO₂ on Si(001)", "series": ["the reactions of one bond (at Hf250–O208, one of the stack's own Hf–O bonds) in a stack of HfO₂/nitrided SiO₂ on Si(001), by the reagent", "the step X–Y + H₂ → X–H + H–Y (X and Y are the bond's own atoms), at the bonds of one interface in a stack of HfO₂/nitrided SiO₂ on Si(001), at interface 2, the first interface of SiO₂ with HfO₂"], "model": "The clean cell has 291 atoms and is 10.9 × 10.9 Å in the plane. It repeats 16 Å of Si, 6 Å of amorphous SiO₂, 11 Å of amorphous HfO₂ and 6 Å of amorphous SiO₂, with no vacuum. The cell is a periodic stack of 16 Å of Si(001), at its own r²SCAN lattice in the plane, and 11 Å of amorphous HfO₂, of about 9.5 g/cm³, with 6 Å of amorphous SiO₂ between them on each side. Each SiO₂ layer was melted with four N atoms (3.4×10¹⁴ cm⁻²) among its 14 Si, and all ended within about 2 Å of the HfO₂, bonded to both Si and Hf. The band edges are taken as the pure oxides'. The channel's two faces have 24 Si–O and 4 Si–H bonds, and 2 Si–Si between their own atoms. The film has just enough oxygen to close every shell. The learned potentials NEP89 and PET-MAD melted the film and cooled it over about 160 ps, with restraints that kept the faces' chosen bonds, the layers and a small dipole, and kept it from crystallising. It was chosen from several such quenches for a clean gap and a weak field in the channel, in r²SCAN. r²SCAN made and undid 72 defects in it, to let it settle, and relaxed its atoms and its period. A real interface has many local structures, and this is only one model.", "method": "Plane-wave PAW DFT in our DFT code, with waves that fade out about a cutoff of 510 eV and end at 561, the one k-point (¼, ¼, ¼) and 0.01 eV of Gaussian smearing. A model of springs sketched routes for this step, with its possible partners and the sides from which they meet. PET-MAD and another learned potential followed those, and proposed 4 routes. The meta-GGA r²SCAN took a single point at each one's top, and relaxed the ends of each, with all atoms free in a fixed lattice. It ran a climbing-image nudged elastic band of five inner images on 2 of them, and the one with about the lowest top is given, with a preference for the named bonds and for low ends. The screened hybrid HSE06 then relaxed that route's ends and band again. The values in the double range-separated hybrid HISS are single points on HSE06's structures. The values in r²SCAN+rVV10 and the GGA RPBE are single points on r²SCAN's structures. The periodic images of each stage's fitted dipole are removed by this study's own model of layered dielectrics. Every functional's start, top and end were solved with a search for lower electronic states. This is one step at one site of one model, and another mechanism can be lower. The energies have no vibrations, tunnelling or temperature.", "known_errors": "Against 10 measured activation energies of H₂'s reaction with dangling bonds and of the H's loss, with zero-point terms, HSE06 was 0.35 eV off on average (16% of their size). That missed our marks, but beat predicting no change between like cases. The others' mean misses were: HISS 0.36 eV (17%), r²SCAN 0.39 eV (18%). At the Si and Ge of a channel, its barriers counted from H₂ in the gas were on average 0.33 eV too low (21%), and its energies to free an H atom 0.48 eV too high (18%). Some of the measured barriers count from H₂ dissolved in the oxide, which could move that first error by 0.1 eV (6%) either way. Those are all in Si, SiGe, SiC or SiO₂, and no other material's, passivant's or step's energy was checked. In 162 cases drawn at random, a wider search from another seed found a top over 0.1 eV lower in r²SCAN for 11, by up to 1.05 eV (65% of its barrier). In 124 cases, VASP's r²SCAN barrier on the same structures differed by 0.01 eV on average (0.9%).", "notes": ["In HSE06 and r²SCAN the step between the relaxed ends differs from its name, as Si125–O208 also breaks, H107–Si145 also forms and Si125–H292 also forms.", "In HSE06 and r²SCAN the program warned that an end may lie above its minimum, which would make the barrier from it too low."], "conventions": "The reaction energy is the end's less the start's. Each is this route's own local minimum, with the reactants or the products side by side, and their lowest form can lie well under it. Atoms keep their numbers in the clean stack, but for added ones and the site's own H, which follow those, and z runs across the layers. Each near atom is given in one periodic image, so a bond may cross the cell's edge. An IAO charge is an atom's charge in our DFT code's intrinsic atomic orbitals.", "bonds_in_HSE06": {"broken": ["Si125–O208", "N159–Hf205", "O208–Hf250", "H292–H293"], "formed": ["H107–Si145", "Si125–H292", "O208–H293", "Hf250–H292"]}, "barrier_eV": {"HSE06": 2.34, "HISS": 2.43, "r²SCAN": 2.5, "r²SCAN+rVV10": 2.55, "RPBE": 2.55}, "reverse_barrier_eV": {"HSE06": 0.77, "HISS": 0.85, "r²SCAN": 0.77, "r²SCAN+rVV10": 0.76, "RPBE": 0.67}, "reaction_energy_eV": {"HSE06": 1.57, "HISS": 1.58, "r²SCAN": 1.73, "r²SCAN+rVV10": 1.8, "RPBE": 1.88}, "eV over the neutral site alone and H₂ in the gas": {"start": {"HSE06": 0.13, "HISS": 0.1, "r²SCAN": 0.08, "r²SCAN+rVV10": -0.02, "RPBE": 0.33}, "top": {"HSE06": 2.48, "HISS": 2.53, "r²SCAN": 2.58, "r²SCAN+rVV10": 2.53, "RPBE": 2.88}, "end": {"HSE06": 1.71, "HISS": 1.69, "r²SCAN": 1.81, "r²SCAN+rVV10": 1.77, "RPBE": 2.21}}, "agreement_of_the_functionals": {"spread_of_the_barrier": "0.21 eV, or 9% of HSE06's barrier", "all_give_the_reaction_energy_one_sign": true}, "paths": {"HSE06": {"distance_along_it_angstrom": [0.0, 0.97, 1.92, 5.44, 8.89, 12.24, 14.93], "uncorrected_energy_eV": [0.0, 0.06, 0.11, 0.4, 0.69, 2.36, 1.58], "lengths_angstrom": {"H107–Si145": [2.44, 2.44, 2.44, 2.42, 2.4, 1.91, 1.79], "Si125–O208": [1.68, 1.68, 1.68, 1.68, 1.67, 1.89, 3.11], "Si125–H292": [6.29, 6.98, 7.69, 6.5, 4.31, 2.17, 1.53], "N159–Hf205": [2.64, 2.63, 2.63, 2.65, 2.63, 2.66, 3.07], "O208–Hf250": [2.72, 2.73, 2.73, 2.72, 2.95, 3.57, 4.06], "O208–H293": [7.47, 7.28, 6.75, 4.23, 2.63, 0.99, 0.96], "Hf250–H292": [8.06, 8.16, 7.55, 5.31, 3.08, 1.82, 2.18], "H292–H293": [0.74, 0.74, 0.74, 0.74, 0.73, 1.41, 2.48]}}, "r²SCAN": {"distance_along_it_angstrom": [0.0, 0.24, 4.76, 6.71, 9.98, 12.72, 15.36], "uncorrected_energy_eV": [0.0, 0.0, 0.37, 0.46, 0.73, 2.52, 1.74], "lengths_angstrom": {"H107–Si145": [2.45, 2.45, 2.43, 2.43, 2.4, 1.87, 1.77], "Si125–O208": [1.69, 1.69, 1.69, 1.68, 1.66, 1.9, 3.12], "Si125–H292": [6.27, 6.23, 6.93, 5.81, 3.46, 2.16, 1.53], "N159–Hf205": [2.73, 2.73, 2.78, 2.73, 2.89, 3.08, 3.15], "O208–Hf250": [2.66, 2.66, 2.66, 2.73, 2.98, 3.57, 4.04], "O208–H293": [7.48, 7.48, 4.77, 3.48, 2.52, 0.99, 0.96], "Hf250–H292": [8.08, 8.03, 5.7, 4.43, 2.87, 1.82, 2.19], "H292–H293": [0.74, 0.74, 0.73, 0.74, 0.73, 1.41, 2.48]}}}, "hydrogen's_vibrations_in_r²SCAN": {"moving_atoms_with_all_others_held": ["H107", "H292", "H293"], "harmonic_modes_per_cm": {"start": [193, 244, 286, 310, 416, 562, 752, 2299, 4413], "top": [384, 718, 780, 956, 958, 1175, 1926, 2073, 3146], "end": [563, 747, 828, 902, 1028, 1159, 1923, 2014, 3696]}, "note": "The top's unstable mode needs atoms that are held here, so it isn't among these, and the top's zero-point term keeps a mode too many.", "zero_point_energy_to_add_eV": {"barrier": {"H": 0.164, "D": 0.116}, "reverse_barrier": {"H": -0.046, "D": -0.033}, "reaction_energy": {"H": 0.21, "D": 0.148}}}, "rates": {"about": "Estimates as (kT/h) exp(−barrier/kT), with any zero-point term above, and with no entropy or tunnelling. They are for atoms that already lie as at that end, so the supply of a reactant isn't in them. A barrier under 0.15 eV has none, nor has a path with no top between its ends, or an end that is held or that lies over a dip. The isotope ratio is from the harmonic partition functions of the modes above. An error of 0.1 eV is a factor of 18 at 125 °C, and of 6 at 400 °C.", "forward at 125 °C": {"log10_per_second": {"HSE06": -18.8, "HISS": -19.9, "r²SCAN": -20.8, "r²SCAN+rVV10": -21.4, "RPBE": -21.4}, "spread_in_decades": 2.6, "rate_over_that_with_D_for_every_moving_H": 0.5}, "forward at 400 °C": {"log10_per_second": {"HSE06": -5.6, "HISS": -6.3, "r²SCAN": -6.8, "r²SCAN+rVV10": -7.2, "RPBE": -7.2}, "spread_in_decades": 1.6, "rate_over_that_with_D_for_every_moving_H": 0.9}, "reverse at 125 °C": {"log10_per_second": {"HSE06": 3.8, "HISS": 2.7, "r²SCAN": 3.8, "r²SCAN+rVV10": 3.9, "RPBE": 5.0}, "spread_in_decades": 2.3, "rate_over_that_with_D_for_every_moving_H": 1.4}, "reverse at 400 °C": {"log10_per_second": {"HSE06": 7.7, "HISS": 7.1, "r²SCAN": 7.7, "r²SCAN+rVV10": 7.8, "RPBE": 8.5}, "spread_in_decades": 1.4, "rate_over_that_with_D_for_every_moving_H": 1.2}}, "electrons_in_HSE06": {"gap of Si, eV": 1.13, "start": {"iao_charges": {"H292": -0.03, "H293": 0.03, "O208": -0.9, "Hf250": 1.6}}, "top": {"iao_charges": {"H292": -0.29, "H293": 0.41, "O208": -0.74, "Hf250": 1.38}, "localised orbitals over the valence edge of Si": [{"eV": -2.08, "spin": "both", "filling": 1.0, "largest_shares": {"H292": 0.18, "N181": 0.06, "Hf250": 0.03, "O208": 0.03}}, {"eV": -2.06, "spin": "both", "filling": 1.0, "largest_shares": {"H292": 0.18, "N181": 0.06, "Hf250": 0.03, "O208": 0.03}}]}, "end": {"iao_charges": {"H292": -0.19, "H293": 0.41, "O208": -0.82, "Hf250": 1.54}, "localised orbitals over the valence edge of Si": [{"eV": -2.86, "spin": "both", "filling": 1.0, "largest_shares": {"N181": 0.22, "H292": 0.11, "O208": 0.07}}]}}, "ends_in_HSE06": {"start": [{"atom": "H292", "bonds_angstrom": {"H293": 0.743}}, {"atom": "H293", "bonds_angstrom": {"H292": 0.743}}, {"atom": "O208", "bonds_angstrom": {"Si145": 1.657, "Si125": 1.679, "Hf250": 2.717}, "bond_angles_degrees": [86.7, 120.6, 146.3]}, {"atom": "Hf250", "bonds_angstrom": {"O197": 2.011, "O232": 2.147, "O216": 2.176, "O260": 2.215, "N181": 2.249, "O171": 2.265, "O284": 2.403, "O208": 2.717}}], "end": [{"atom": "H292", "bonds_angstrom": {"Si125": 1.534, "Hf250": 2.179}, "bond_angles_degrees": [104.2]}, {"atom": "H293", "bonds_angstrom": {"O208": 0.959}}, {"atom": "O208", "bonds_angstrom": {"H293": 0.959, "Si145": 1.625}, "bond_angles_degrees": [114.1]}, {"atom": "Hf250", "bonds_angstrom": {"O197": 1.988, "O260": 2.079, "O232": 2.143, "O216": 2.167, "H292": 2.179, "N181": 2.348, "O284": 2.352, "O171": 2.69}}]}, "near_atoms_in_HSE06_angstrom": {"start": {"H293": [4.92, 5.14, -1.23], "O208": [-0.82, -0.06, 0.24], "Si145": [-1.14, 0.95, -1.04], "Si125": [-2.06, -0.86, 1.03], "O171": [2.06, -0.39, 0.7], "O161": [0.13, 1.97, -1.24], "O102": [1.72, -0.92, -1.95], "Hf250": [0.67, -0.46, 2.48], "O213": [-2.29, 1.98, -0.56], "O244": [-3.36, 0.1, 0.91], "N254": [-2.2, -2.45, 0.57], "N181": [-1.49, -1.08, 2.63], "O106": [-1.85, -0.03, -2.17], "O232": [0.7, -2.57, 2.08], "O216": [1.69, 1.46, 2.58], "O284": [-0.75, 1.43, 2.95], "H107": [-1.11, 2.36, -3.02], "Si279": [0.51, 2.41, 3.16], "Si91": [1.5, -1.18, -3.56], "O98": [0.41, -2.36, -3.45], "O197": [2.46, -0.91, 3.28], "O260": [0.14, -0.46, 4.63], "O105": [-1.25, -4.04, -2.42], "O139": [-3.01, -4.77, -0.59], "O252": [4.51, 4.28, 0.84], "H101": [4.88, -3.37, -2.58], "O104": [-3.12, 5.13, -2.92], "O99": [-4.91, 3.32, -3.44], "Hf205": [0.22, -3.12, 11.9], "N159": [1.0, 5.86, 13.54], "H292": [-5.42, -5.46, -1.63]}, "top, those over 0.1 Å from the start": {"H293": [0.0, 0.0, 0.0], "O208": [-0.86, -0.21, -0.44], "Si145": [-1.32, 1.05, -1.52], "Si125": [-1.88, -0.85, 1.01], "O171": [2.2, -0.44, 0.64], "O161": [0.06, 1.98, -1.5], "O102": [1.77, -1.01, -1.98], "Hf250": [0.69, -0.58, 2.75], "O213": [-2.32, 2.02, -0.73], "O244": [-3.13, 0.15, 0.86], "N254": [-2.05, -2.46, 0.57], "O106": [-2.19, -0.03, -2.43], "O216": [1.71, 1.32, 2.78], "O284": [-0.83, 1.55, 3.19], "H107": [-1.45, 2.17, -3.07], "Si279": [0.55, 2.35, 3.24], "O98": [0.32, -2.29, -3.51], "O197": [2.59, -1.08, 3.24], "O260": [0.14, -0.48, 4.77], "O105": [-1.32, -3.99, -2.5], "O139": [-2.92, -4.78, -0.55], "O104": [-3.26, 5.23, -2.9], "H292": [-10.98, -10.56, 1.37]}, "end, those over 0.1 Å from the start": {"H293": [-0.66, -1.04, -1.39], "O208": [-0.27, -0.19, -1.19], "Si145": [-1.17, 1.08, -1.67], "Si125": [-1.95, -0.92, 1.32], "O171": [2.24, -0.44, 0.61], "O161": [0.11, 2.18, -1.63], "O102": [2.04, -1.09, -2.1], "Hf250": [0.61, -0.57, 2.75], "O213": [-2.1, 1.86, -0.58], "O244": [-3.15, 0.09, 0.98], "N254": [-2.03, -2.46, 0.68], "N181": [-1.63, -1.25, 2.97], "O106": [-2.34, 0.05, -2.44], "O232": [0.67, -2.64, 2.2], "O216": [1.66, 1.32, 2.63], "O284": [-0.77, 1.3, 3.07], "H107": [-1.46, 2.14, -3.08], "Si279": [0.49, 2.31, 3.19], "O98": [0.31, -2.2, -3.48], "O197": [2.47, -1.02, 3.3], "O260": [0.17, -0.52, 4.78], "O105": [-1.37, -3.88, -2.53], "O139": [-2.92, -4.71, -0.55], "O252": [4.68, 4.25, 0.88], "H101": [4.97, -3.25, -2.7], "O104": [-3.29, 5.28, -2.89], "N159": [1.1, 5.62, 13.77], "H292": [-11.49, -11.17, 0.97]}}, "other_routes_in_r²SCAN": ["Its top lies 0.10 eV over the given one's, and in it Si125–O208 also breaks and Si125–H292 also forms.", "Its end relaxed to the start's bonds, or most of the way."], "run_times": ["r²SCAN relaxation in our DFT code (291 atoms): 240 s on 16 vCPUs (AMD EPYC).", "r²SCAN single point with a search for lower states in our DFT code, 2 runs (291 to 293 atoms): 420 to 728 s each on 32 vCPUs (AMD EPYC, AMD EPYC 9755).", "sketches of the reaction's routes from a model of springs: 5 s on 2 vCPUs (AMD EPYC).", "searches for saddles and their ends with a learned potential, and not DFT (293 atoms): 29 s on one shared H100.", "r²SCAN single point in our DFT code, 4 runs (293 atoms): 88 to 161 s each on 16 vCPUs (AMD EPYC, Intel Xeon).", "r²SCAN relaxation of a reaction's end in our DFT code, 8 runs (293 atoms): 162 to 3,189 s each on 16 vCPUs (AMD EPYC, AMD EPYC 9R45, Intel Xeon).", "search of the reaction's routes with the learned potential PET-MAD (293 atoms): 699 s on 16 vCPUs (AMD EPYC).", "r²SCAN elastic band in our DFT code, 2 runs (293 atoms): 2,465 to 2,651 s each on 32 vCPUs (AMD EPYC, AMD EPYC 9755).", "r²SCAN single point with a search for lower states in our DFT code, 2 runs (293 atoms): 20 to 27 s each on one H100.", "HSE06 relaxation in our DFT code (291 atoms): 523 s on 32 vCPUs (AMD EPYC).", "HSE06 single point with a search for lower states in our DFT code (291 atoms): 76 s on one H200.", "HSE06 relaxation of a reaction's end in our DFT code (293 atoms): 27 s on one H100.", "HSE06 relaxation of a reaction's end in our DFT code (293 atoms): 929 s on 32 vCPUs (AMD EPYC 9755).", "HSE06 elastic band in our DFT code (293 atoms): 387 s on one H100.", "HSE06 single point with a search for lower states in our DFT code, 3 runs (293 atoms): 75 to 81 s each on one H100.", "HISS single point with a search for lower states in our DFT code, 3 runs (293 atoms): 99 to 123 s each on one H100.", "HISS single point with a search for lower states in our DFT code (291 atoms): 112 s on one H200.", "RPBE single point with a search for lower states in our DFT code, 3 runs (291 to 293 atoms): 13 to 20 s each on one H100.", "RPBE single point with a search for lower states in our DFT code (293 atoms): 166 s on 32 vCPUs (AMD EPYC 9755).", "r²SCAN+rVV10 single point with a search for lower states in our DFT code (293 atoms): 503 s on 32 vCPUs (AMD EPYC).", "r²SCAN+rVV10 single point with a search for lower states in our DFT code, 3 runs (291 to 293 atoms): 19 to 27 s each on one H100.", "r²SCAN displacements of hydrogen in our DFT code, 3 runs (293 atoms): 1,407 to 2,930 s each on 16 vCPUs (AMD EPYC, Intel Xeon)."]}